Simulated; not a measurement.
{"formula": "BaAl2Si2O8", "space_group": "P2_1/c", "property": "elastic stiffness", "method": {"name": "r²SCAN, from the stresses under strains of about 1% with the atoms relaxed, at 0 K", "program": "dft", "known_error": "In our tests of r²SCAN on semiconductors and insulators without moments, the bulk modulus was typically 6% from the measured one (167 crystals), and the shear modulus 4%, mostly too high (57)."}, "notes": ["The constants are the independent ones, in Voigt's notation, with x along a and y in the plane of a and b.", "The first three moduli are a polycrystal's, as Hill's means of Reuss's and Voigt's bounds, and they give the sound speeds and the Debye temperature. The hydrostatic bulk modulus is a single crystal's, in the limit of zero pressure. The minimum conductivity is Cahill's estimate of what vibrations alone would carry in the same solid fully disordered, at high temperature, and isn't the crystal's.", "An elastically stable crystal can still have unstable vibrations.", "The remaining notes are on the crystal's structure and ground state.", "The gap in r²SCAN is typically 20 to 30% too narrow, by our tests."], "values": {"bulk_modulus_GPa": 73.1, "shear_modulus_GPa": 38.6, "young_modulus_GPa": 98.4, "poisson_ratio": 0.28, "elastically_stable": true, "elastic_constants_GPa": {"C11": 128, "C12": 52.9, "C13": 56.2, "C22": 144, "C23": 47.3, "C33": 88.6, "C44": 46.7, "C55": 39.0, "C66": 46.1, "C15": -2.7, "C25": -2.5, "C35": 1.2, "C46": -2.7}, "density_g_per_cm3": 3.33, "hydrostatic_bulk_modulus_GPa": 71.5, "bulk_modulus_bounds_GPa": [71.5, 74.8], "shear_modulus_bounds_GPa": [37.2, 39.9], "universal_anisotropy_index": 0.41, "bulk_over_shear_modulus": 1.9, "young_moduli_along_x_y_z_GPa": [87.3, 113, 58.9], "linear_compressibilities_along_x_y_z_per_TPa": [3.16, 3.32, 7.51], "longitudinal_sound_speed_km_per_s": 6.12, "transverse_sound_speed_km_per_s": 3.4, "mean_sound_speed_km_per_s": 3.79, "debye_temperature_K": 464, "minimum_lattice_thermal_conductivity_W_per_m_K": 1.2}, "measured": ["Measured on BaAl2Si2O8 (celsian, C2/c): Poisson's ratio 0.32 (298 K).", "Measured on BaAl2Si2O8 (celsian, C2/c): Young's modulus 100 GPa (ceramic, 298 K, flexural modulus, flexure).", "Measured on BaAl2Si2O8 (celsian, C2/c): Young's modulus 100 GPa (ceramic).", "Measured: density 3.32 g/cm³ (paracelsian).", "Measured: density 3.34 g/cm³ (paracelsian, X-ray density).", "Measured: density 3.351 g/cm³ (paracelsian, calculated from X-ray cell)."], "structure": {"cell": {"a": 8.588, "b": 9.606, "c": 9.078, "beta": 90.17}, "sites": [["Ba", "4e", 0.249, 0.0887, 0.1028], ["Al", "4e", 0.0724, 0.6932, 0.0638], ["Al", "4e", 0.4306, 0.0785, 0.7246], ["Si", "4e", 0.0628, 0.0834, 0.7321], ["Si", "4e", 0.4409, 0.6988, 0.0684], ["O", "4e", 0.0039, 0.5727, 0.1945], ["O", "4e", 0.0456, 0.6364, 0.6315], ["O", "4e", 0.0502, 0.1849, 0.5905], ["O", "4e", 0.2408, 0.0885, 0.794], ["O", "4e", 0.265, 0.6646, 0.0199], ["O", "4e", 0.4404, 0.1846, 0.57], ["O", "4e", 0.4558, 0.6407, 0.6278], ["O", "4e", 0.4993, 0.5903, 0.1962]], "relaxed_in": "r²SCAN", "starting_structure": "a measured one from the Crystallography Open Database"}, "ground_state": {"method": "r²SCAN", "program": "dft", "energy_above_hull_meV_per_atom": 0, "magnetic_order": "none"}, "run_times": {"this_property": ["r²SCAN relaxation in a fixed cell for the elastic constants, 5 runs (52 atoms, 36 k-points): from 33 s to 59 s (both of those: 5 steps) on 16 vCPUs, summing to 3.5 min.", "r²SCAN relaxation in a fixed cell for the elastic constants, 4 runs (52 atoms, 36 k-points, 5 steps): 4 to 5 s each on one H100 GPU, summing to 19 s.", "Together these used 57 vCPU-minutes and 19 s of an H100."]}}